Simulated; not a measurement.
{"formula": "Rb4HgBi2", "space_group": "R-3m", "property": "relaxed structure and formation energy", "method": {"name": "r²SCAN+rVV10", "program": "our DFT code"}, "notes": ["A learned potential took the relaxation's first steps, and DFT finished it. No distortion of lower symmetry was looked for, except any that an order of spins or orbitals brings, so the crystal may be unstable against one.", "The values with spin–orbit coupling rest on a further run, with no atom moved. All the others leave it out. In our tests on six compounds, our DFT code and VASP differed by 0.01 eV per atom on average in the coupling's effect on the formation energy.", "The hull is built from a list of measured and predicted phases of these elements, in the same method. Most of those were relaxed by a learned potential and then loosely by DFT, which in a few left the potential's cell as it was.", "Without spin–orbit coupling, which lowers free atoms of Tl, Pb, Bi and Po, the cohesive energy is too high.", "A label such as Rb1 counts that element's sites, in the structure's order.", "The formation energy is relative to bcc Rb, solid Hg and rhombohedral Bi.", "Our list of phases has no other structure of this formula, so none was compared.", "Its two gaps alone don't show whether spin–orbit coupling has inverted the bands.", "Without spin–orbit coupling, the gap in r²SCAN+rVV10 of a compound of Pb, Bi or Po can be far wider than the real one, as it is in PbTe and Bi₂Te₃.", "With spin–orbit coupling a gap in r²SCAN+rVV10 is usually too narrow, unless the bands are inverted, so it needn't be nearer the real one than the gap without."], "caution": "Some of these results are doubtful; see the notes after them.", "values": {"formation_energy_eV_per_atom": -0.476, "energy_above_hull_meV_per_atom": 0, "cohesive_energy_eV_per_atom": 1.78, "band_gap_eV": 0.68, "gap_is_direct": false, "least_direct_gap_eV": 0.74, "density_g_per_cm3": 4.54, "volume_Å3_per_atom": 50.21, "magnetic_order": "none", "formation_energy_with_spin_orbit_eV_per_atom": -0.489, "band_gap_with_spin_orbit_eV": 0.31, "least_direct_gap_with_spin_orbit_eV": 0.31, "dimensions_of_bonding": 3, "is_polar": false, "nearest_neighbours_Å": {"Hg–Bi": 2.74, "Rb–Bi": 3.68}, "neighbours": {"Rb1": "4 Bi (1 at 3.68 and 3 at 3.80 Å) and 6 Rb (3 at 4.38 and 3 at 4.42 Å)", "Rb2": "3 Bi at 3.86 Å, 3 Hg at 3.89 Å and 6 Rb (3 at 4.38 and 3 at 4.60 Å)", "Hg": "2 Bi at 2.74 Å (180° apart) and 6 Rb at 3.89 Å", "Bi": "1 Hg at 2.74 Å and 7 Rb (1 at 3.68, 3 at 3.80 and 3 at 3.86 Å)"}, "lowest_mixture_of_other_formulas": [{"formula": "Rb3Bi", "space_group": "Fm-3m", "share_of_atoms": 0.429, "formation_energy_eV_per_atom": -0.48, "structure_is_from": "the Materials Project"}, {"formula": "Rb2Hg2Bi", "space_group": "Immm", "share_of_atoms": 0.357, "formation_energy_eV_per_atom": -0.368, "structure_is_by_analogy": true}, {"formula": "RbBi", "space_group": "P2_1/c", "share_of_atoms": 0.214, "formation_energy_eV_per_atom": -0.483, "structure_is_from": "the Materials Project"}], "energy_above_that_mixture_meV_per_atom": -35}, "structure": {"cell": {"a": 6.275, "c": 30.921}, "sites": [["Rb", "6c", 0, 0, 0.2076], ["Rb", "6c", 0, 0, 0.3792], ["Hg", "3a", 0, 0, 0], ["Bi", "6c", 0, 0, 0.0886]], "relaxed_in": "r²SCAN+rVV10", "before_relaxation": {"source": "a calculated one from the Open Quantum Materials Database", "space_group": "R-3m", "cell": {"a": 6.375, "c": 31.305}, "sites": [["Rb", "6c", 0, 0, 0.2086], ["Rb", "6c", 0, 0, 0.3831], ["Hg", "3a", 0, 0, 0], ["Bi", "6c", 0, 0, 0.0889]]}}, "notes_on_the_results": {"notes": ["With a gap as narrow as this crystal's, r²SCAN+rVV10 can put the wrong valley lowest, as it does in Ge.", "The relaxed crystal is itself among the listed phases, one from OQMD.", "No moments survive from a start with parallel spins.", "The band gap is indirect, from the zone-boundary point k = (0.5, 0, 0.5) to Γ. The least direct gap lies at Γ. Here k is in the reciprocal axes of the conventional cell."], "on_the_method": {"known_error": "On compounds with a large volume per atom in our tests, it missed measured formation enthalpies by 0.06 eV per atom and volumes by 1.7% on average. Its competing phases and elements may have used any of our builds. Put on one zero, their energies agreed within 0.13 meV per atom in nine of ten, but about one magnetic run in fifty ended in another state."}}, "run_times": {"relaxation_and_ground_state": ["The learned potential PET-MAD, first guess at the structure, which DFT may not use (7 atoms): 11 s on 4 vCPUs (Intel Xeon).", "Our DFT code, r²SCAN+rVV10 single point, 3 runs (7 atoms): from 9 s (32 k-points) to 25 s (200 k-points) on 4 vCPUs (Intel Xeon), summing to 50 s.", "Our DFT code, r²SCAN+rVV10 relaxation (7 atoms, 64 k-points, 6 steps): 30 s on 4 vCPUs (Intel Xeon).", "Our DFT code, r²SCAN+rVV10 relaxation (7 atoms, 108 k-points, 2 steps): 18 s on 16 vCPUs (Intel Xeon).", "Our DFT code, r²SCAN+rVV10 single point with band energies, 2 runs (7 atoms, 64 k-points): 17 s (bands at 22 k-points) and 27 s (bands at 49 k-points) on 4 vCPUs (Intel Xeon).", "Our DFT code, r²SCAN+rVV10+SOC single point with band energies, 2 runs (7 atoms, 32 k-points): 8 s (bands at 10 k-points) and 11 s (with a search for the band edges over many further k-points) on 16 vCPUs (Intel Xeon).", "Together these used 19 vCPU-minutes."]}}